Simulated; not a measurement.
{"formula": "TaFe2Ir", "space_group": "P4/mmm", "property": "altermagnetism and spin splitting", "method": {"name": "r²SCAN", "program": "The DFT code and BoltzTraP2 26.3.1", "known_error": "Its classing of a given order agreed with a second analysis for all 137 antiferromagnets in our tests, and r²SCAN overstated the largest splitting by 40% in the one metal that we set against photoemission (Yang et al., arXiv:2405.12575)."}, "notes": ["In the calculated order, spins are opposed in all of the Fe–Fe pairs at 2.73 Å and in none at 3.66 Å. The real crystal's pattern can be another.", "The remaining notes are on the crystal's structure and ground state.", "r²SCAN puts the magnetic metals Cr, Fe and Co too low in energy beside many of their compounds, so one that has been made can seem unstable, most of all where that element is among its competing phases.", "r²SCAN can give a metal moments that are too large, or that the real one lacks, and can choose the wrong order."], "values": {"is_altermagnet": true, "largest_spin_moment_within_a_sphere_μB": 2.36, "wave_type": "d", "mean_splitting_in_the_top_1_eV_of_filled_states_eV": 0.34, "mean_splitting_in_the_bottom_1_eV_of_empty_states_eV": 0.33, "largest_splitting_in_those_filled_states_eV": 1.659, "largest_spin_polarisation_of_a_current_percent": 7, "is_clearly_below_other_sorts_of_order": null, "best_other_order_less_best_altermagnet_meV_per_magnetic_atom": 17}, "structure": {"cell": {"a": 3.861, "c": 3.66}, "sites": [["Ta", "1a", 0, 0, 0], ["Fe", "2e", 0, 0.5, 0.5], ["Ir", "1c", 0.5, 0.5, 0]], "relaxed_in": "r²SCAN", "starting_structure": "a calculated one from the Alexandria database"}, "ground_state": {"method": "r²SCAN", "program": "dft", "energy_above_hull_meV_per_atom": 101, "magnetic_order": "antiferromagnetic"}, "notes_on_the_results": {"notes": ["It is an altermagnet, of d-wave type. No translation or inversion takes one spin's atoms to the other's, but a fourfold rotation does. So the two spins' bands are split, with a sign that changes across two surfaces through Γ. Of the orders that were searched, the best that isn't an altermagnet lies 17 meV per Fe higher. An order that alternates from cell to cell is no altermagnet. For each of the 5 distinct ways to double the cell, the one that is most like this order was also run, with no atom moved from this order's own relaxed structure. The lowest of those, which alternates across the (001) planes, lies 36 meV per Fe higher. The energy that is given for the best other order counts the lowest of the doubled cells too.", "The splittings leave out spin–orbit coupling, and are between each band and the same band of the other spin at its k-point. A mean splitting is over a mesh of 1,009 k-points that is skewed to keep off the planes where symmetry allows no splitting. The largest splitting found in the top 1 eV of the filled states is 1.66 eV, between −0.92 and +0.74 eV from the Fermi level, at a point near k = (0.46, 0, 0.45). Bands are paired in order of energy, which understates a splitting where they cross. By BoltzTraP2, at 300 K and with one relaxation time for both spins, a current is polarised by up to 7%, one way along [0 1 0] and the other way along [1 0 0]. Here k is in the reciprocal axes of the conventional cell."]}, "run_times": {"this_property": ["r²SCAN single point with band energies (4 atoms, 3,744 k-points, bands at 504 k-points, spin-polarised): 20 s on 16 vCPUs (Intel Xeon).", "BoltzTraP2, band interpolation and Boltzmann transport for one spin (4 atoms, 6 bands, 588 irreducible k-points): 5 s on 16 vCPUs (Intel Xeon).", "r²SCAN single point, 6 runs (spin-polarised): from 23 s (4 atoms, 768 k-points) to 65 s (8 atoms, 384 k-points) on 4 vCPUs (Intel Xeon), summing to 4.1 min.", "Together these used 23 vCPU-minutes."]}}